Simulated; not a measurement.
{"formula": "BaNb2N4", "space_group": "Cc", "property": "lattice thermal conductivity", "of": {"temperature_K": 300}, "method": {"name": "the phonons' Boltzmann equation by relaxation times, with three-phonon and isotope scattering, and wave-like tunnelling between branches, on forces from r²SCAN", "program": "The DFT code and phono3py 4.13, with our own scripts for the force constants", "known_error": "In our tests near 300 K, some in PBEsol, crystals that were too anharmonic for this method or had imaginary modes came out at 0.3 to 4 times the measured value."}, "notes": ["The crystal is taken as perfectly ordered, and any mixing of its elements on one kind of site, as in a solid solution, would usually lower the conductivity, and greatly if their masses differ widely.", "An element's sites are numbered in the order in which the structure lists them.", "Wavevectors q are in the reciprocal axes of the conventional cell.", "The remaining notes are on the crystal's structure and ground state.", "The gap in r²SCAN is typically 20 to 30% too narrow, by our tests."], "caution": "Some of these results are doubtful; see the notes after them.", "values": {"conductivity_W_per_m_K": null}, "structure": {"cell": {"a": 8.488, "b": 13.974, "c": 6.138, "beta": 131.95}, "sites": [["Ba", "4a", 0, 0.1119, 0], ["Nb", "4a", 0.0862, 0.434, 0.7218], ["Nb", "4a", 0.2708, 0.2239, 0.7625], ["N", "4a", 0.0292, 0.2394, 0.3504], ["N", "4a", 0.197, 0.4816, 0.5495], ["N", "4a", 0.2236, 0.3169, 0.9425], ["N", "4a", 0.2859, 0.0954, 0.912]], "relaxed_in": "r²SCAN", "starting_structure": "a calculated one from the Alexandria database"}, "ground_state": {"method": "r²SCAN", "program": "dft", "energy_above_hull_meV_per_atom": 39, "magnetic_order": "none"}, "notes_on_the_results": {"notes": ["The conductivity isn't settled, since the fitted force constants give imaginary phonons, among them one of 13i cm⁻¹ at q = (1/5, 0, −2/9) (in the Brillouin zone of Cc), with 43% of its kinetic energy on Nb (22% on Nb2 and 21% on Nb1), 42% on Ba and 15% on N, so the crystal may be unstable at 0 K in this method, though the error from the fit or the k-points can be as large in a soft mode.", "With the imaginary modes simply left out, phono3py gives 2.2 W/(m K) at 300 K, as a mean over directions, with principal values from 1.6 to 3.1. That is by relaxation times and tunnelling, and without four-phonon scattering. It may be far off, and counts as no value. In our test in DFT, five real crystals with modes of up to 110i cm⁻¹ came out at 0.3 to 1.9 times their measured conductivities.", "A separate calculation of its harmonic spectrum, by frozen waves, found no imaginary mode at its own wavevectors.", "The remaining notes are on the crystal's structure and ground state.", "The crystal lies 39 meV per atom above another structure of this formula, one from the Materials Project in space group Pa-3."]}, "run_times": {"this_property": ["Drawing of randomly displaced supercells: 2 s on 4 vCPUs (Intel Xeon).", "r²SCAN single point, 34 runs: from 8 s (70 atoms, 4 k-points) to 43 s (70 atoms, 9 k-points) on 16 vCPUs, summing to 8.8 min.", "r²SCAN single point, 112 runs: from 10 s (42 atoms, 2 k-points) to 36 s (56 atoms, 4 k-points) on 4 vCPUs (Intel Xeon), summing to 41 min.", "r²SCAN DFPT permittivity and Born charges with their ground state (14 atoms, 60 k-points, further k-points of its own for the field's response): 22 s on 16 vCPUs (Intel Xeon).", "phono3py, harmonic phonons, after a fit of force constants to given forces (14 atoms, 630 q-points): 5.0 min on 16 vCPUs (AMD EPYC).", "phono3py, phonon Boltzmann transport by relaxation times with three-phonon scattering, after a fit of force constants to given forces (14 atoms, 630 q-points): 6.8 min on 16 vCPUs (AMD EPYC).", "Together these used 8.3 vCPU-hours."]}}